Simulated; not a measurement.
{"formula": "Rb8H3Cl4F", "space_group": "R-3m", "property": "spin–orbit splittings at the band edges", "method": {"name": "r²SCAN with spin–orbit coupling", "program": "dft", "known_error": "In our tests on 11 semiconductors with no atom heavier than tellurium, r²SCAN's split-off energies were typically 5% under the measured ones (in Carrier and Wei, arXiv:cond-mat/0403409), while its gaps are usually too narrow, and its spin splittings have had only one test against measurement (Sakano et al., arXiv:1205.3005)."}, "notes": ["The bands, and so the gap, were made self-consistent with spin–orbit coupling, with no atom moved.", "The crystal has an inversion, which with time reversal keeps every level twofold, so no band's spins are split.", "Coordinates of k are in the reciprocal axes of the conventional cell.", "The remaining notes are on the crystal's structure and ground state.", "The gap in r²SCAN+rVV10 is typically 20 to 30% too narrow, by our tests."], "structure": {"cell": {"a": 8.746, "c": 21.643}, "sites": [["Rb", "6c", 0, 0, 0.2413], ["Rb", "18h", 0.1629, 0.8371, 0.5732], ["H", "9d", 0.5, 0, 0.5], ["Cl", "3a", 0, 0, 0], ["Cl", "9e", 0.5, 0, 0], ["F", "3b", 0, 0, 0.5]], "relaxed_in": "r²SCAN+rVV10", "starting_structure": "a calculated one from the Alexandria database"}, "values": {"r²SCAN_gap_without_the_coupling_eV": 4.16, "r²SCAN_gap_with_the_coupling_eV": 4.16, "valence_top_at": "zone-boundary point k = (0, 0, 1.5)", "conduction_bottom_at": "zone-boundary point k = (0, 0, 1.5)", "valence_spin_splitting_meV": 0, "valence_spin_splitting_coefficient_α_eV_Å": 0, "conduction_spin_splitting_meV": 0, "conduction_spin_splitting_coefficient_α_eV_Å": 0}, "ground_state": {"method": "r²SCAN+rVV10", "program": "dft", "energy_above_hull_meV_per_atom": 21, "magnetic_order": "none"}, "notes_on_the_results": {"notes": ["Without the coupling, the valence edge at the zone-boundary point k = (0, 0, 1.5) has three levels within 246 meV. With it, the second pair of levels there lies under 1 meV lower than the first, and the third 246 meV lower. The closest fit to one threefold level has a split-off energy of under 1 meV. That doesn't count as a value, since unrelated levels can fit so small an energy by chance.", "Without the coupling, the conduction edge isn't a threefold level that lies clear of the other bands, so it gets no split-off energy."]}, "run_times": {"this_property": ["r²SCAN single point, 2 runs (16 atoms): 5 s (3×3×3 k-mesh) and 8 s (108 k-points) on 4 vCPUs (AMD EPYC).", "r²SCAN single point with band energies (16 atoms, 3×3×3 k-mesh, bands at 37 k-points): 8 s on 16 vCPUs (Intel Xeon).", "r²SCAN single point with band energies (16 atoms, 3×3×3 k-mesh, bands at 12 k-points): 7 s on 4 vCPUs (AMD EPYC).", "r²SCAN+SOC single point with band energies (16 atoms, 3×3×3 k-mesh, with a search for the band edges over many further k-points): 7 s on 16 vCPUs (AMD EPYC).", "Together these used 5.3 vCPU-minutes."]}}